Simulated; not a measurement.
{"formula": "CdCO3", "space_group": "R-3c", "property": "relaxed structure and ground state", "method": {"name": "SCAN", "program": "VASP 6.6.1", "in_general": "The crystal is relaxed with density functional theory in VASP, a plane-wave PAW code, using SCAN, a meta-GGA functional, with spin. DFT starts from a learned potential's guess (PET-MAD or PET-OMat) where that lies near the starting structure, and from the starting structure too where the guess goes far. A few collinear magnetic orders are tried wherever a moment survives, and the relaxation keeps the starting symmetry unless such an order lowers it. All this is at 0 K, for perfectly ordered crystals, without zero-point energy, spin–orbit coupling, a Hubbard U or long-range dispersion forces. VASP gives the energies, forces and stresses, and our own optimiser moves the atoms and the cell, with the stress corrected for the finite cutoff."}, "values": {"volume_Å3_per_atom": 11.41, "density_g_per_cm3": 5.02, "formation_energy_eV_per_atom": -1.518, "band_gap_eV": 3.38, "least_direct_gap_eV": 4.33, "magnetic_order": "none"}, "structure": {"cell": {"a": 4.934, "c": 16.237}, "sites": [["Cd", "6b", 0, 0, 0], ["C", "6a", 0, 0, 0.25], ["O", "18e", 0.2602, 0, 0.25]], "relaxed_in": "SCAN", "starting_structure": "a measured one from the Crystallography Open Database", "before_relaxation": {"space_group": "R-3c", "cell": {"a": 4.92, "c": 16.298}, "sites": [["Cd", "6b", 0, 0, 0], ["C", "6a", 0, 0, 0.25], ["O", "18e", 0.2614, 0, 0.25]]}}, "measured": ["Measured at an unlisted temperature: a = 4.920 Å and c = 16.298 Å (American Mineralogist 46, 1283, 1961; COD 9000100). The relaxed volume is 0.2% larger. In the measured cell, the relaxed fractional coordinates put every atom within 0.01 Å of its measured place."], "notes_on_the_results": {"notes": ["Relaxed CdCO₃: space group R-3c, 10 atoms in the primitive cell, 11.41 Å³ per atom, 5.02 g/cm³", "Neighbours: Cd has 6 O at 2.29 Å [CdO₆ octahedron]. C has 3 O at 1.28 Å. O has 1 C at 1.28 Å and 2 Cd at 2.29 Å. The shortest Cd–Cd distance is 3.93 Å.", "Formation energy: −1.518 eV per atom, from hcp Cd (space group P6_3/mmc), graphite (space group P6_3/mmc) and O₂ molecules.", "Magnetism: no moments survive from a start with parallel spins.", "Band gap (SCAN): 3.38 eV, indirect, from the zone-boundary point k = (0, 0.5, 1) to Γ. The least direct gap is 4.33 eV, at Γ. Here k is in the reciprocal axes of the conventional cell."]}, "run_times": {"this_calculation": ["VASP, SCAN single point, 2 runs (10 atoms): 2.3 min (50 k-points, spin-polarised, light settings) and 2.9 min (196 k-points) on 4 vCPUs (AMD EPYC).", "The learned potential PET-OMat, finite-difference Hessian to precondition DFT's relaxation (10 atoms): 5 s on 4 vCPUs (AMD EPYC).", "VASP, SCAN relaxation (10 atoms, 50 k-points, 3 steps): 3.6 min on 4 vCPUs (AMD EPYC).", "VASP, SCAN single point with band energies (10 atoms, 108 k-points, bands at 130 k-points): 9.0 min on 4 vCPUs (AMD EPYC).", "Together these used 71 vCPU-minutes."]}}